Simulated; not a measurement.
{"formula": "Sc6CrRh5", "space_group": "Immm", "property": "relaxed structure and formation energy", "method": {"name": "r²SCAN", "program": "dft", "known_error": "On magnetic metals in our tests, it missed measured formation enthalpies by 0.08 eV per atom and volumes by 2% on average. Its competing phases and elements may have used any of our builds. Put on one zero, their energies agreed within 0.13 meV per atom in nine of ten, but about one magnetic run in fifty ended in another state."}, "notes": ["A learned potential took the relaxation's first steps, and DFT finished it. No distortion of lower symmetry was looked for, except any that an order of spins or orbitals brings, so the crystal may be unstable against one.", "The hull is built from a list of measured and predicted phases of these elements, in the same method. Most of those were relaxed by a learned potential and then loosely by DFT, which in a few left the potential's cell as it was.", "In our tests the cohesive energies of 22 transition metals missed by 0.4 eV per atom on average, and a compound carries its elements' errors in proportion.", "The states at the Fermi level are averaged over about 0.1 eV.", "A label such as Sc1 counts that element's sites, in the structure's order.", "Our list of phases has no other structure of this formula, so none was compared.", "r²SCAN puts the magnetic metals Cr, Fe and Co too low in energy beside many of their compounds, so one that has been made can seem unstable, most of all where that element is among its competing phases. In our tests, the formation energies of CoSb, Co₂P, Zr₂Co, HfCo₂, FeGe, FeSi and Cr₃Si lay about 0.1 to 0.2 eV per atom above measured ones, but those of Pt's alloys with Cr or Fe (CrPt₃, FePt, FePt₃ and Fe₃Pt) lay about as far below.", "r²SCAN can give a metal moments that are too large, or that the real one lacks, and can choose the wrong order."], "values": {"formation_energy_eV_per_atom": -0.88, "energy_above_hull_meV_per_atom": 20, "cohesive_energy_eV_per_atom": 5.45, "band_gap_eV": 0.0, "states_at_fermi_level_per_eV_per_atom": 0.26, "unenhanced_sommerfeld_coefficient_mJ_per_K2_per_mol_of_atoms": 0.62, "density_g_per_cm3": 6.84, "volume_Å3_per_atom": 16.92, "magnetic_order": "antiferromagnetic", "kind_of_order_is_decided_in_this_method": true, "net_moment_μB_per_formula_unit": 0.0, "dimensions_of_bonding": 3, "is_polar": false, "nearest_neighbours_Å": {"Sc–Rh": 2.77, "Sc–Cr": 2.83}, "neighbours": {"Sc1": "6 Rh (2 at 2.77, 2 at 2.78 and 2 at 2.79 Å), 2 Cr at 2.83 Å and 6 Sc (1 at 3.13, 4 at 3.26 and 1 at 3.37 Å)", "Sc2": "7 Rh at 2.77 to 2.82 Å, 1 Cr at 2.86 Å and 6 Sc at 3.16 to 3.31 Å", "Cr": "8 Sc (4 at 2.83 and 4 at 2.86 Å) and 6 Rh (4 at 3.18 and 2 at 3.25 Å)", "Rh1": "8 Sc (4 at 2.77 and 4 at 2.82 Å), 4 Rh at 3.24 Å and 2 Cr at 3.25 Å", "Rh2": "8 Sc (2 at 2.79, 2 at 2.80 and 4 at 2.82 Å), 2 Cr at 3.18 Å and 4 Rh at 3.25 Å", "Rh3": "8 Sc (2 at 2.77 and 6 at 2.78 Å) and 6 Rh (2 at 3.24 and 4 at 3.25 Å)"}, "lowest_mixture_of_other_formulas": [{"formula": "ScRh", "space_group": "Pm-3m", "share_of_atoms": 0.738, "formation_energy_eV_per_atom": -1.075, "structure_is_from": "the Materials Project"}, {"formula": "Sc11Rh4", "space_group": "Fm-3m", "share_of_atoms": 0.179, "formation_energy_eV_per_atom": -0.601, "structure_is_by_analogy": true}, {"formula": "Cr", "share_of_atoms": 0.083}], "energy_above_that_mixture_meV_per_atom": 20}, "structure": {"cell": {"a": 4.557, "b": 6.503, "c": 13.697}, "sites": [["Sc", "4g", 0, 0.2591, 0], ["Sc", "8l", 0, 0.2454, 0.33], ["Cr", "2b", 0, 0.5, 0.5], ["Rh", "2c", 0.5, 0.5, 0], ["Rh", "4i", 0, 0, 0.1625], ["Rh", "4j", 0.5, 0, 0.332]], "relaxed_in": "r²SCAN", "before_relaxation": {"source": "a calculated one from the Alexandria database", "space_group": "Immm", "cell": {"a": 4.58, "b": 6.53, "c": 13.725}, "sites": [["Sc", "4g", 0, 0.2574, 0], ["Sc", "8l", 0, 0.2461, 0.3307], ["Cr", "2b", 0, 0.5, 0.5], ["Rh", "2c", 0.5, 0.5, 0], ["Rh", "4i", 0, 0, 0.1619], ["Rh", "4j", 0.5, 0, 0.3316]]}}, "notes_on_the_results": {"notes": ["The formation energy is relative to hcp Sc (ferromagnetic in r²SCAN, unlike the real metal; the moments lower that metal by about 40 meV per Sc atom), antiferromagnetic bcc Cr and fcc Rh."]}, "run_times": {"relaxation_and_ground_state": ["The learned potential PET-OMat, first guess at the structure, which DFT may not use (12 atoms): 7 s on 4 vCPUs (Intel Xeon).", "r²SCAN single point, 3 runs (12 atoms, spin-polarised): from 15 s (48 k-points) to 36 s (192 k-points, light settings) on 4 vCPUs (Intel Xeon), summing to 82 s.", "r²SCAN single point, 9 runs (spin-polarised): from 6 s (12 atoms, 240 k-points, light settings) to 81 s (24 atoms, 288 k-points) on 16 vCPUs, summing to 4.7 min.", "r²SCAN relaxation, 3 runs (spin-polarised): from 16 s (12 atoms, 192 k-points, 5 steps) to 43 s (24 atoms, 96 k-points, 5 steps) on 16 vCPUs (AMD EPYC), summing to 1.7 min.", "r²SCAN single point with band energies (24 atoms, 288 k-points, bands at 178 k-points, spin-polarised): 2.5 min on 16 vCPUs (AMD EPYC).", "Together these used 2.5 vCPU-hours."]}}